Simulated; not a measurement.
{"formula": "Nb4CN", "space_group": "C2/m", "property": "plasma frequency and Fermi velocity", "method": {"name": "r²SCAN", "program": "The DFT code and BoltzTraP2 26.3.1", "known_error": "In our tests on 28 metals, its plasma frequencies missed the measured ones by 13% in the median and were mostly too high, most of all in the magnets Fe and FeSn, at 1.7 and 2.6 times the measured."}, "notes": ["BoltzTraP2 interpolated the bands from 770 irreducible k-points. The sums over the Fermi surface are at 300 K, without spin–orbit coupling. The plasma frequency is Drude's, unscreened. All electrons are taken to have one mean free path λ, which isn't calculated. Correlations that make electrons heavier are left out."], "structure": {"cell": {"a": 11.223, "b": 3.129, "c": 5.42, "beta": 118.88}, "sites": [["Nb", "4i", 0.1252, 0, 0.7927], ["Nb", "4i", 0.3755, 0, 0.7081], ["C", "2a", 0, 0, 0], ["N", "2d", 0, 0.5, 0.5]], "relaxed_in": "r²SCAN", "starting_structure": "a calculated one from the Alexandria database"}, "values": {"plasma_frequency_eV": 4.86, "rms_fermi_velocity_1e5_m_per_s": 5.29, "resistivity_times_mean_free_path_1e-16_ohm_m2": 12.0, "lowest_plasma_frequency_eV": 4.67, "highest_plasma_frequency_eV": 5.15, "resistivity_times_mean_free_path_along_best_axis_1e-16_ohm_m2": 10.8, "resistivity_times_mean_free_path_along_worst_axis_1e-16_ohm_m2": 12.7}, "ground_state": {"method": "r²SCAN", "program": "dft", "energy_above_hull_meV_per_atom": 53, "magnetic_order": "none"}, "notes_on_the_results": {"notes": ["The plasma frequency is 5.15 eV at 10° from a, 4.76 at 10° from the normal to the ab plane and 4.67 along b, with a root mean square of 4.86. On their own k-mesh, these sums have 0.45 states per eV and atom at the Fermi level.", "The resistivity times λ is 10.8 × 10⁻¹⁶ Ω m² at 10° from the normal to the bc plane and 12.7 across that direction, with a harmonic mean of 12.0."]}, "run_times": {"this_property": ["r²SCAN single point with band energies (6 atoms, 512 k-points, bands at 257 k-points): 16 s on 4 vCPUs (AMD EPYC).", "r²SCAN single point with band energies, 2 runs (6 atoms, 512 k-points): 6 s (bands at 320 k-points) and 7 s (bands at 770 k-points) on 16 vCPUs (AMD EPYC).", "BoltzTraP2, band interpolation and Boltzmann transport, 2 runs (6 atoms, 6 bands): 10 s (257 irreducible k-points) and 10 s (770 irreducible k-points) on 4 vCPUs (AMD EPYC).", "Together these used 5.9 vCPU-minutes."]}}